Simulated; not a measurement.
{"formula": "CuPdS6", "space_group": "P-1", "property": "band gap", "method": {"name": "HSE06, without phonons or spin–orbit coupling", "program": "dft", "known_error": "In our tests HSE06 left no gap in two magnets that are measured to have one of about 1 eV or more."}, "notes": ["The calculation keeps the crystal's symmetry, so it could miss a gap that needs orbitals or charges to order, or atoms to pair."], "caution": "The crystal's structure or ground state is in some doubt; see the notes after the results.", "values": {"band_gap_eV": 0.0, "sizes_of_the_largest_moments_within_atomic_spheres_μB": {"Cu": 0.37}}, "structure": {"cell": {"a": 5.402, "b": 5.404, "c": 6.103, "alpha": 108.88, "beta": 108.96, "gamma": 94.55}, "sites": [["Cu", "1a", 0, 0, 0], ["Pd", "1e", 0.5, 0.5, 0], ["S", "2i", 0.0602, 0.5622, 0.8799], ["S", "2i", 0.3235, 0.0669, 0.6952], ["S", "2i", 0.4244, 0.1771, 0.3001]], "relaxed_in": "r²SCAN+rVV10", "starting_structure": "a calculated one from the Alexandria database"}, "ground_state": {"method": "r²SCAN+rVV10", "program": "dft", "energy_above_hull_meV_per_atom": 83, "band_gap_eV": 0.0, "magnetic_order": "antiferromagnetic", "kind_of_order_is_decided_in_this_method": false}, "notes_on_the_results": {"notes": ["The valence and conduction bands overlap, by at least 0.22 eV.", "The remaining notes are on the crystal's structure and ground state.", "The magnetic order is undecided, since the lowest states are too close to rank with confidence. Only some starts reach its moments, and DFT often gives such a metal moments that the real one lacks, so this one's may not be real."]}, "run_times": {"this_property": ["HSE06 single point with band energies (16 atoms, 60 k-points, bands at 13 k-points, spin-polarised): 47 s on 32 vCPUs (AMD EPYC).", "PBEsol+U single point (16 atoms, 12 k-points, spin-polarised): 13 s on 4 vCPUs (AMD EPYC).", "HSE06 single point (16 atoms, 60 k-points, spin-polarised): 49 s on 32 vCPUs (AMD EPYC).", "Together these used 52 vCPU-minutes."]}}